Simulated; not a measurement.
{"formula": "Cs2LiMnCl6", "space_group": "C2/m", "property": "electric field gradients and quadrupole couplings", "method": {"name": "r²SCAN+U+rVV10 (U = 1.7 eV on Mn)", "program": "dft", "known_error": "In our tests on 74 crystals, none a known magnet or with a U, 83 quadrupole couplings lay typically 10% from the measured ones, but small ones can be far off, and in four salts with nearly degenerate d orbitals Fe's Mössbauer splittings were mostly 1.6 to 3 times too large."}, "notes": ["The gradients are for atoms at rest. Vzz is the tensor's principal value of largest size. A coupling is the size of eQVzz/h, for the isotope's tabulated quadrupole moment Q (Stone, IAEA, INDC(NDS)-0833, 2021). A site's number counts its element's sites in the structure's order.", "The gradients are those of the magnetic state, whose order, uneven filling of the orbitals or slight distortion can give a site a gradient or an asymmetry that the structure's symmetry forbids. Where it makes a site's atoms differ, the largest is given. An NQR line leaves out the hyperfine field of that order, which would split it.", "The remaining notes are on the crystal's structure and ground state.", "In our tests on five chlorides and bromides, the gap in r²SCAN with a U was up to 1.5 eV too narrow.", "r²SCAN+U+rVV10 can choose the wrong magnetic order, or give one to a crystal that really has none."], "caution": "The crystal's structure or ground state is in some doubt; see the notes after the results.", "values": {"sites": {"Cs": {"Vzz_1e21_V_per_m2": 4.09, "asymmetry": 0.62, "isotope": "133Cs", "quadrupole_coupling_size_MHz": 0.339, "highest_NQR_line_MHz": 0.07}, "Li": {"Vzz_1e21_V_per_m2": -0.071, "asymmetry": 0.58, "isotope": "7Li", "quadrupole_coupling_size_MHz": 0.069, "highest_NQR_line_MHz": 0.036}, "Mn": {"Vzz_1e21_V_per_m2": -4.76, "asymmetry": 0.02, "isotope": "55Mn", "quadrupole_coupling_size_MHz": 38.0, "highest_NQR_line_MHz": 11.4}, "Cl1": {"Vzz_1e21_V_per_m2": 5.5, "asymmetry": 0.46, "Vzz_axis": "towards a neighbouring Mn", "isotope": "35Cl", "quadrupole_coupling_size_MHz": 10.9, "highest_NQR_line_MHz": 5.62}, "Cl2": {"Vzz_1e21_V_per_m2": 14.6, "asymmetry": 0.19, "Vzz_axis": "towards a neighbouring Mn", "isotope": "35Cl", "quadrupole_coupling_size_MHz": 28.8, "highest_NQR_line_MHz": 14.5}}}, "structure": {"cell": {"a": 12.533, "b": 7.021, "c": 6.028, "beta": 90.69}, "sites": [["Cs", "4i", 0.3278, 0, 0.753], ["Li", "2a", 0, 0, 0], ["Mn", "2c", 0, 0, 0.5], ["Cl", "4i", 0.1634, 0, 0.2457], ["Cl", "8j", 0.075, 0.2341, 0.726]], "relaxed_in": "r²SCAN+U+rVV10 (U = 1.7 eV on Mn)", "starting_structure": "a guess, made by putting other elements into another crystal's structure, and relaxing or resizing it with learned potentials"}, "ground_state": {"method": "r²SCAN+U+rVV10", "program": "dft", "energy_above_hull_meV_per_atom": 0, "magnetic_order": "ferromagnetic", "kind_of_order_is_decided_in_this_method": false}, "notes_on_the_results": {"notes": ["By Löwdin's projections, Cl1's p orbital along the axis of Vzz holds 1.82 electrons, and the two across it 1.88 each on average; Cl2's p orbital along the axis of Vzz holds 1.68 electrons, and the two across it 1.89 each on average. These counts move charge from anions to cations, so they compare only between sites with like neighbours, and to about 0.03 electron. In our tests such counts followed large changes of a gradient, but not always those of about 10%.", "The remaining notes are on the crystal's structure and ground state.", "The magnetic order is undecided, since the lowest states are too close to rank with confidence.", "The electrons with a U may settle in several states, and this is the lowest that a search found in this cell."]}, "run_times": {"this_property": ["r²SCAN+U+rVV10 single point with electric field gradients (10 atoms, 162 k-points, spin-polarised): 30 s on 16 vCPUs (Intel Xeon).", "r²SCAN+U+rVV10 single point (10 atoms, 162 k-points, spin-polarised): 59 s on 16 vCPUs (Intel Xeon).", "Together these used 24 vCPU-minutes."]}}